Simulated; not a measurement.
{"title": "CHF₃ breaking its C–F bond, on bare Pt(111)", "sort": "an etchant's dissociation", "process": "chemical etching, by neutral molecules or atoms in a vacuum, with no ions, light or solvent", "equation": "the surface + CHF₃(g) → CHF₂ (on 1 Pt) + F (on 1 Pt)", "notation": "A star marks an atom that is bound to the rest of the solid, a dot a dangling bond, and (g) one molecule or atom in the gas.", "surface": "bare Pt(111).", "molecules": ["CHF₃, trifluoromethane"], "series": [{"series": "A molecule breaks one of its bonds on a bare surface (the surface: bare Pt(111))", "what_changes": "the etchant", "here": "CHF₃"}, {"series": "A molecule breaks one of its bonds on a bare surface (the etchant: CHF₃)", "what_changes": "the surface and its site", "here": "bare Pt(111)"}], "method": {"slab": "The slab was cut from the bulk crystal, with 4 atomic layers. The lowest 2 are held at the bulk's places. For this record DFT relaxed all but the 32 held atoms of the slab's 64 (Pt₆₄), in a periodic cell of 11.10 by 11.10 Å at 120° (1.07 nm²) that is 25 Å high.", "dft": "Plane-wave PAW DFT, with a cutoff of 570 eV (around which the plane waves fade out), a 3×3 mesh of k-points centred on Γ, Gaussian smearing of 0.2 eV and a dipole correction. Each gas is one molecule in a box, at the same cutoff. Structures were converged on r²SCAN+rVV10's own forces, to 0.03 eV/Å unless a doubt says otherwise, by our optimiser, in which a learned potential only chooses the next point. Each energy is then a single point with a search for lower electronic states, magnetic ones included. The values in rev-vdW-DF2 and RPBE are such single points on r²SCAN+rVV10's structures, and not those methods' own minima or saddles. RPBE has no dispersion term, so can put a state that dispersion binds, as it does a large adsorbed molecule, far too high.", "search": "Paths were searched with the potential PET-MAD (PET-MAD-S 1.6, learned from r²SCAN without spin), with D3(BJ) added. From 2 choices of reacting atoms it relaxed 112 poses with the bonds half made, tried to climb from 20 of them to saddles, and drove the bonds from 10 other starts, and found 18 paths, repeats included. The choices were of these sorts: with only F drawn to Pt; with F drawn to Pt and C to Pt. 5 of the lowest paths were then tried in DFT. The record gives one that runs downhill from the gas if there is one, and otherwise the lowest, preferring those without side reactions. Each saddle has a negative curvature in DFT, and was followed down on both sides. A lower path, or another reaction altogether, may exist. Any barrier between the gas and the path's start wasn't searched for in DFT. Beside those counts, a second search from 37 new starts, with another learned potential, offered DFT two further paths. The path that is given came from it. The lowest product was sought from poses of the whole gas, and then by 410 relaxations in another learned potential, with the fragments set down at random sites or as in like cases' products. DFT relaxed 4 of the forms that those searches gave. The times that are listed leave out those searches' runs on the potentials.", "zero_point_terms": "They are harmonic, from the vibrations of 6 atoms at and around the reacting bonds, with all the others held.", "warnings": "The optimiser's points go through the program's interface for dynamics, which can warn of a trajectory's energy whenever the search jumps to an unrelated structure. A real change of electronic state at a given structure shows against its single point, and is then listed as a doubt."}, "known_errors": ["This sort of step hasn't been checked against measurements. Where 17 saddles from the same search were set against experiments, mostly for small molecules on silicon and metals, r²SCAN+rVV10's energy from the gas was off by 0.38 eV on average (70% of their mean size), and too low in 16. In a related check of 14 measured bonds of H, O, Cl and I atoms to metals, r²SCAN+rVV10 overbound by a mean 12% (28% in the four with a halogen), where RPBE erred by 5%.", "In a random 44 steps with a whole barrier, a harder search from another seed moved that by a mean 0.04 eV (3%), and lowered no highest saddle by over 0.05 eV, but in two it found only a barrier 0.3 or 0.5 eV (5 or 48%) higher. Of eight with a partial or stray path, it lowered one by 1.05 eV (75% of those barriers' mean). Of 11 with no barrier, it gave a saddle in one. ", "Energies are electronic ones, extrapolated to no smearing, with no zero-point, thermal or entropy terms and no spin–orbit coupling. They hold for this slab and coverage, and the slab's size wasn't varied for this case."], "doubts": ["Some of these results are doubtful; see the notes after them."], "reacting_bonds": {"mechanism_searched": "One C–F bond parts. The halves were drawn towards open atoms of the surface, but are free to end anywhere, or to part further.", "site_and_mechanism": "with only F drawn to Pt", "bonds_to_break": ["F67–C65"], "pairs_that_the_search_drew_together": ["Pt49–F67"]}, "outcome": "One saddle was found on the path. The lowest product found with no other bond of the gas parted is another form of CHF₂ (on 1 Pt) + F (on 1 Pt).", "values": [{"quantity": "barrier", "definition": "The energy of the saddle less that of the path's start.", "eV": {"r²SCAN+rVV10": 2.18, "rev-vdW-DF2": 2.12, "RPBE": 2.42}, "agreement": "The slab's 2 methods with dispersion span 0.06 eV, or 3% of r²SCAN+rVV10's value.", "zero_point_term_to_add_eV": {"r²SCAN+rVV10": -0.1}}, {"quantity": "saddle's energy from the gas", "definition": "The energy of the saddle less that of the reactants apart. It's negative where the saddle lies below the gas's level.", "eV": {"r²SCAN+rVV10": 1.88, "rev-vdW-DF2": 1.94, "RPBE": 2.61}, "agreement": "The slab's 2 methods with dispersion agree on the sign, and span 0.06 eV, or 3% of r²SCAN+rVV10's value. RPBE, without dispersion, has the same sign as r²SCAN+rVV10.", "zero_point_term_to_add_eV": {"r²SCAN+rVV10": -0.1}}, {"quantity": "reverse barrier", "definition": "The energy of the saddle less that of the path's end.", "eV": {"r²SCAN+rVV10": 1.75, "rev-vdW-DF2": 1.56, "RPBE": 1.54}, "agreement": "The slab's 2 methods with dispersion span 0.19 eV, or 11% of r²SCAN+rVV10's value.", "zero_point_term_to_add_eV": {"r²SCAN+rVV10": -0.05}}, {"quantity": "largest rise", "definition": "Each method's own largest rise from one state to a later one, between the reactants and the products, among the states that it calculated. In r²SCAN+rVV10 it's from the path's start to the saddle.", "eV": {"r²SCAN+rVV10": 2.18, "rev-vdW-DF2": 2.12, "RPBE": 2.61}, "agreement": "The slab's 2 methods with dispersion span 0.06 eV, or 3% of r²SCAN+rVV10's value.", "zero_point_term_to_add_eV": {"r²SCAN+rVV10": -0.1}}, {"quantity": "adsorption energy", "definition": "The energy of the path's start less that of the reactants apart. It's negative where the gas binds, before it reacts. Only places near the reacting sites were searched.", "eV": {"r²SCAN+rVV10": -0.3, "rev-vdW-DF2": -0.18, "RPBE": 0.19}, "agreement": "The slab's 2 methods with dispersion agree on the sign, and span 0.12 eV, or 40% of r²SCAN+rVV10's value. RPBE, without dispersion, has the opposite sign to r²SCAN+rVV10.", "zero_point_term_to_add_eV": {"r²SCAN+rVV10": 0.0}}, {"quantity": "reaction energy", "definition": "The energy of the path's end less that of the reactants apart. It's negative where the step releases energy. The product is the minimum in which this path ends, and may not be the lowest.", "eV": {"r²SCAN+rVV10": 0.13, "rev-vdW-DF2": 0.38, "RPBE": 1.07}, "agreement": "The slab's 2 methods with dispersion agree on the sign, and span 0.25 eV, or 192% of r²SCAN+rVV10's value. RPBE, without dispersion, has the same sign as r²SCAN+rVV10.", "zero_point_term_to_add_eV": {"r²SCAN+rVV10": -0.04}}, {"quantity": "reaction energy to the lowest product found", "definition": "The energy of the same bond's splitting, to the lowest product of a separate search over sites and conformers, which a learned potential proposed and DFT relaxed. No path to that product was calculated. This case's series take this value. In it C65 is bonded to H66, F68, F69 and Pt61; F67 is bonded to Pt49.", "eV": {"r²SCAN+rVV10": -0.03, "rev-vdW-DF2": 0.21, "RPBE": 0.91}, "agreement": "The slab's 2 methods with dispersion lie on both sides of zero, and span 0.24 eV."}], "rate_constants": {"about": "log₁₀ of rates in s⁻¹ over one saddle at one site, by harmonic transition-state theory. Each takes its method's energies, and r²SCAN+rVV10's quantum vibrations of the atoms that the zero-point terms cover, with those under 50 cm⁻¹ raised to that. The spread is that of the methods with dispersion. It isn't the whole error, since tunnelling, other paths, anharmonic motion and the other atoms' entropy are left out. None is given where a barrier is too low for the theory, or from a molecule that the method binds by under 3kT. They haven't been checked against measurements, and aren't rates of growth or etching.", "tables": [{"of": "From the gas over the saddle. It's for a free site and an ideal gas at 1 Torr, and holds while adsorbed molecules mostly desorb again. None is given where they would mostly fill the site.", "rates": [{"celsius": 25, "log10_per_second": {"r²SCAN+rVV10": -28.6, "rev-vdW-DF2": -29.7, "RPBE": -40.9}, "spread_in_decades": 1.1}, {"celsius": 250, "log10_per_second": {"r²SCAN+rVV10": -15.1, "rev-vdW-DF2": -15.7, "RPBE": -22.1}, "spread_in_decades": 0.6}, {"celsius": 600, "log10_per_second": {"r²SCAN+rVV10": -7.6, "rev-vdW-DF2": -8.0, "RPBE": -11.8}, "spread_in_decades": 0.4}]}, {"of": "From the path's start over the saddle. The molecule can desorb instead, so this doesn't rank gases by how readily they react.", "rates": [{"celsius": 25, "log10_per_second": {"r²SCAN+rVV10": -23.0, "rev-vdW-DF2": -22.1, "RPBE": null}, "spread_in_decades": 0.9}, {"celsius": 250, "log10_per_second": {"r²SCAN+rVV10": -7.7, "rev-vdW-DF2": -7.2, "RPBE": null}, "spread_in_decades": 0.5}, {"celsius": 600, "log10_per_second": {"r²SCAN+rVV10": 0.5, "rev-vdW-DF2": null, "RPBE": null}}]}, {"of": "Backwards from the path's end over the saddle.", "rates": [{"celsius": 25, "log10_per_second": {"r²SCAN+rVV10": -15.8, "rev-vdW-DF2": -12.5, "RPBE": -12.2}, "spread_in_decades": 3.3}, {"celsius": 250, "log10_per_second": {"r²SCAN+rVV10": -3.2, "rev-vdW-DF2": -1.3, "RPBE": -1.2}, "spread_in_decades": 1.9}, {"celsius": 600, "log10_per_second": {"r²SCAN+rVV10": 3.5, "rev-vdW-DF2": 4.6, "RPBE": 4.7}, "spread_in_decades": 1.1}]}]}, "states": {"about": "All of these are r²SCAN+rVV10's, unless a key names another method. An atom's number is its place in the cell, and a bonded neighbour is any atom within about 1.3 times the sum of the covalent radii, which at a saddle can be a mere contact. Energies count from the surface before the step, with any arriving gas far away. An imaginary wavenumber is from DFT's curvature along a direction that the optimiser's model gave, so its size is a lower limit. Stiff vibrations are the harmonic ones above 1300 cm⁻¹, of the atoms around the reacting bonds alone. Where a molecule has no bound empty level, its LUMO is a state of its box. A d band's centre is taken from 10 eV below the Fermi level to 5 eV above. The dipole is the whole cell's, and is positive where its positive end is on top.", "in_order": [{"state": "the surface before the step", "is": "a minimum", "bonded_neighbours_Å": {"Pt49": "9 Pt at 2.78 to 2.79"}, "bader_charges_e": {"Pt49": -0.05}, "work_function_eV": 5.82, "d_band_centres_from_the_fermi_level_eV": {"Pt49": -2.43}, "dipole_e_Å": 0.0}, {"state": "the arriving gas", "is": "a molecule of CHF₃", "lengths_Å": {"F67–C65": 1.34}, "stiff_vibrations_per_cm": [1378, 1383, 3103], "bonded_neighbours_Å": {"C65": "H66 1.09, F68 1.34, F67 1.34, F69 1.34", "F67": "C65 1.34"}, "bader_charges_e": {"C65": 1.93, "F67": -0.67}, "homo_lumo_gap_eV": {"r²SCAN+rVV10": 9.86}}, {"state": "the path's start", "is": "a minimum", "energy_eV": -0.3, "lengths_Å": {"F67–C65": 1.34, "Pt49–F67": 3.12}, "stiff_vibrations_per_cm": [1359, 1366, 3033], "bonded_neighbours_Å": {"Pt49": "9 Pt at 2.77 to 2.79", "C65": "H66 1.10, F69 1.33, F68 1.34, F67 1.34", "F67": "C65 1.34"}, "bader_charges_e": {"Pt49": -0.03, "C65": 1.91, "F67": -0.68, "sum over the atoms from the gas": -0.03}, "work_function_eV": 5.99, "dipole_e_Å": -0.1}, {"state": "the saddle", "is": "a saddle", "energy_eV": 1.88, "lengths_Å": {"F67–C65": 2.09, "Pt49–F67": 2.05}, "imaginary_wavenumber_per_cm": 514, "stiff_vibrations_per_cm": [1391, 2975], "bonded_neighbours_Å": {"Pt49": "F67 2.05, 9 Pt at 2.74 to 2.84", "C65": "H66 1.09, F69 1.28, F68 1.28", "F67": "Pt49 2.05"}, "bader_charges_e": {"Pt49": 0.24, "C65": 1.55, "F67": -0.59, "sum over the atoms from the gas": -0.13}, "work_function_eV": 5.34, "dipole_e_Å": 0.28}, {"state": "the path's end", "is": "a minimum", "energy_eV": 0.13, "lengths_Å": {"F67–C65": 3.17, "Pt49–F67": 1.95}, "stiff_vibrations_per_cm": [1325, 3010], "bonded_neighbours_Å": {"Pt49": "F67 1.95, 9 Pt at 2.77 to 2.82", "C65": "H66 1.10, F69 1.35, F68 1.35, Pt54 2.03", "F67": "Pt49 1.95"}, "bader_charges_e": {"Pt49": 0.32, "C65": 1.21, "F67": -0.56, "sum over the atoms from the gas": -0.59}, "work_function_eV": 6.13, "dipole_e_Å": -0.18, "other_bonds_since_the_reactants": "Pt54–C65 formed"}]}, "structures": {"about": "Positions in Å of the reacting groups and the atoms that hold them, with the vacuum along +z. The minima and saddles are r²SCAN+rVV10's. The slab is periodic in its plane, so two bonded atoms may be printed a cell apart.", "the path's start": "Pt49 0.00 6.41 12.79; Pt54 1.39 8.81 12.79; C65 0.14 8.07 16.13; H66 0.94 8.44 15.49; F67 -0.11 6.78 15.88; F68 -0.99 8.76 15.90; F69 0.45 8.20 17.42", "the saddle": "Pt49 -0.01 6.36 12.83; Pt54 1.36 8.77 12.83; C65 1.17 8.46 15.54; H66 1.66 9.27 15.00; F67 0.16 6.78 14.83; F68 0.08 8.76 16.15; F69 1.94 7.65 16.17", "the path's end": "Pt49 0.00 6.41 12.85; Pt54 1.40 8.84 13.02; C65 1.45 8.94 15.04; H66 2.00 9.85 15.34; F67 -0.16 6.23 14.78; F68 0.20 8.99 15.56; F69 2.07 7.86 15.56"}, "notes_on_the_results": {"doubts": ["The program warned of the electronic state or energy of the lowest product (unconfirmed nonmagnetic state).", "The program warned of the electronic state or energy of the surface before the step (unconfirmed nonmagnetic state).", "The program warned of the electronic state or energy of the path's start (unconfirmed nonmagnetic state).", "The program warned of the electronic state or energy of the saddle (unconfirmed nonmagnetic state).", "The program warned of the electronic state or energy of the path's end (unconfirmed nonmagnetic state)."]}, "run_times": ["search for the step's paths with the learned potential PET-MAD and D3(BJ) (69 atoms): 1,714 s on 16 vCPUs (Intel Xeon).", "starts for a second search with the learned potential PET-MAD and D3(BJ) (69 atoms): 237 s on 8 vCPUs (AMD EPYC).", "searches for saddles and their ends with a learned potential, and not DFT (69 atoms): 36 s on one shared H100.", "single points on a second search's paths with the learned potential PET-MAD and D3(BJ) (69 atoms): 41 s on 4 vCPUs (AMD EPYC).", "r²SCAN+rVV10 relaxation, with the learned potential PET-MAD choosing the steps, 8 runs (64 to 69 atoms): 194 to 865 s each on 16 vCPUs (AMD EPYC 9755, Intel Xeon, Intel Xeon 6975P-C).", "r²SCAN+rVV10 single point, with a search for lower electronic states, 11 runs (64 to 69 atoms): 2,401 to 6,526 s each on 16 vCPUs (AMD EPYC, AMD EPYC 9755, Intel Xeon, Intel Xeon 6975P-C).", "r²SCAN+rVV10 relaxation of a molecule in the DFT code, with the learned potential PET-MAD choosing the steps (5 atoms): 20 s on 8 vCPUs (AMD EPYC).", "r²SCAN+rVV10 single point of a molecule in the DFT code, with a search for lower electronic states (5 atoms): 22 s on 8 vCPUs (AMD EPYC).", "r²SCAN+rVV10 search for saddles and their ends in the DFT code, with the learned potential PET-MAD choosing the steps (69 atoms): 8,549 s on 16 vCPUs (Intel Xeon Platinum 8375C).", "rev-vdW-DF2 single point, with a search for lower electronic states, 2 runs (64 to 69 atoms): 774 to 917 s each on 16 vCPUs (AMD EPYC, AMD EPYC 9755).", "RPBE single point, with a search for lower electronic states, 2 runs (64 to 69 atoms): 556 to 815 s each on 16 vCPUs (AMD EPYC 9755, Intel Xeon).", "rev-vdW-DF2 single point of a molecule in the DFT code, with a search for lower electronic states (5 atoms): 11 s on 8 vCPUs (AMD EPYC).", "RPBE single point of a molecule in the DFT code, with a search for lower electronic states (5 atoms): 7 s on 8 vCPUs (AMD EPYC).", "rev-vdW-DF2 single points on 3 structures in the DFT code, with a search for lower electronic states (69 atoms): 1,568 s on 16 vCPUs (Intel Xeon).", "RPBE single points on 3 structures in the DFT code, with a search for lower electronic states (69 atoms): 1,182 s on 16 vCPUs (AMD EPYC).", "r²SCAN+rVV10 force constants by finite differences in the DFT code, 4 runs (64 to 69 atoms): 307 to 3,252 s each on 16 vCPUs (AMD EPYC, Intel Xeon).", "r²SCAN+rVV10 force constants by finite differences in the DFT code (5 atoms): 59 s on 8 vCPUs (AMD EPYC)."]}